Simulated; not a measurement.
{"formula": "CaBiF5", "space_group": "C2/c", "property": "electric field gradients and quadrupole couplings", "method": {"name": "r²SCAN", "program": "dft", "known_error": "In our tests on 74 crystals, 83 quadrupole couplings of various elements lay typically 10% from the measured ones, and within 25% four times in five, though small ones can be far off."}, "notes": ["The gradients are for atoms at rest. Vzz is the tensor's principal value of largest size. A coupling is the size of eQVzz/h, for the isotope's tabulated quadrupole moment Q (Stone, IAEA, INDC(NDS)-0833, 2021, and for Bi arXiv:2503.19488). A site's number counts its element's sites in the structure's order. The gradients are calculated with harder PAW data than usual, which can change the gradients at elements other than Bi by about a tenth.", "Spin–orbit coupling is left out, which can move the gradients at and beside Bi. In our tests it moved some heavy elements' by next to nothing, and Bi's in Bi₂Se₃ by over half.", "The remaining notes are on the crystal's structure and ground state.", "Without spin–orbit coupling, the gap in r²SCAN of a compound of Pb, Bi or Po can be far wider than the real one, as it is in PbTe and Bi₂Te₃.", "With spin–orbit coupling a gap in r²SCAN is usually too narrow, so it needn't be nearer the real one than the gap without."], "caution": "Some of these results are doubtful; see the notes after them.", "structure": {"cell": {"a": 9.687, "b": 7.099, "c": 8.332, "beta": 114.63}, "sites": [["Ca", "4e", 0, 0.4699, 0.25], ["Bi", "4a", 0, 0, 0], ["F", "4e", 0, 0.1358, 0.25], ["F", "8f", 0.0138, 0.3135, 0.9569], ["F", "8f", 0.2497, 0.4672, 0.3643]], "relaxed_in": "r²SCAN", "starting_structure": "a calculated one from the Alexandria database"}, "values": {"sites": {"Ca": {"Vzz_1e21_V_per_m2": -3.68, "asymmetry": 0.34, "isotope": "43Ca", "quadrupole_coupling_size_MHz": 3.63, "highest_NQR_line_MHz": 0.77}, "Bi": {"Vzz_1e21_V_per_m2": 25.2, "asymmetry": 0.44, "Vzz_axis": "at 89° to its shortest bond (to F)", "isotope": "209Bi", "quadrupole_coupling_size_MHz": 257, "highest_NQR_line_MHz": 42.2}, "F1": {"Vzz_1e21_V_per_m2": -5.4, "asymmetry": 0.66}, "F2": {"Vzz_1e21_V_per_m2": 4.57, "asymmetry": 0.91}, "F3": {"Vzz_1e21_V_per_m2": 5.72, "asymmetry": 0.17}}}, "ground_state": {"method": "r²SCAN", "program": "dft", "energy_above_hull_meV_per_atom": 137, "magnetic_order": "none"}, "notes_on_the_results": {"notes": ["By Löwdin's projections, Bi's p orbital along the axis of Vzz holds 0.38 electrons, and the two across it 0.41 each on average. These counts move charge from anions to cations, so they compare only between sites with like neighbours, and to about 0.03 electron. In our tests an imbalance of under 0.2 electron followed the gradient poorly.", "Where the asymmetry is near 1, Vzz's sign and axis say little.", "The remaining notes are on the crystal's structure and ground state.", "Another structure of this formula, one from the Materials Project in space group P2_1/c, lies 99 meV per atom below the crystal."]}, "run_times": {"this_property": ["r²SCAN single point with electric field gradients (14 atoms, 144 k-points, 800 eV cutoff): 46 s on 4 vCPUs (AMD EPYC).", "r²SCAN single point (14 atoms, 144 k-points): 25 s on 4 vCPUs (AMD EPYC).", "Together these used 4.7 vCPU-minutes."]}}